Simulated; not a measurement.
{"material": "AuIn₂ on AlP(001)", "family": "metallic compounds on III–V and II–VI semiconductors", "design": {"semiconductor": "AlP", "face": "(001)", "contact": "AuIn2"}, "name": "AuIn₂ on AlP(001)", "semiconductor": "AlP", "semiconductor_face": "(001)", "contact": "AuIn2", "contact_structure": "relaxed from COD 9009001", "contact_space_group": "Fm-3m", "spin": "none, so any magnetic order is left out", "terminating_element": null, "segregated_element": null, "method": "Periodic cells of alternating semiconductor and contact, each with two interfaces and its own orientation of the contact, which takes the strain. The learned potential PET-MAD chose each cell's endings and arrangement. Our DFT code then relaxed all but the semiconductor's middle in r²SCAN (PAW, 480 eV). A barrier joins r²SCAN's Fermi level to the bulk's HSE06 band edges through the electrostatic potential in that middle, with spin–orbit coupling in the valence edge. It and the interface energy are means of the cell's two interfaces. The interface energy is against the bulk semiconductor and the strained contact, whose strain energy is the learned potential's, at the chemical potentials given, which are in the middle of any range that is left free, and against the pure element for any added atoms. That with no reservoir has each cell at the potentials that favour it least, of those that the two crystals allow. A relaxation has settled once its forces are under 0.12 eV/Å and the next step promises under 0.03 eV, or once they are under 0.35 eV/Å and two steps have gained under 0.03 eV.", "check_against_measurements": {"summary": "This method failed its comparison with measurements on such contacts. Against 47 published barriers of cleanly laid contacts on III–V crystals, nearly all pure metals and two on an antimony-covered face, it was 0.30 eV off (root mean square), and 0.19 eV too low on average. The difference between two contacts on one crystal was 0.22 eV off, which is worse than the 0.17 eV of predicting none, though the difference between two semiconductors under one metal did beat that. These compounds, the ordered alloys and interface energies are unchecked. So these values are this method's, and aren't known to be a real contact's.", "properties": {}}, "notes": ["every interface is clean and at 0 K; the search lets the outer 3 to 4 Å of each crystal mix, which for a reactive metal can take up most or all of the contact, as that may be only 11 Å thick", "the search is short and can miss the lowest arrangement, and the barriers have no image lowering or band bending", "the k-mesh is shifted to leave out the zone's centre, so states at a band's very edge aren't sampled; a negative barrier means that the Fermi level lies in the band, and its size is rough", "VASP supplied the band edges' small steps from the k-mesh to the true extrema, and the spin–orbit shift"], "caution": "Some of these results are doubtful; see the notes after them.", "electron_barrier_eV": 0.95, "hole_barrier_eV": 1.31, "hse06_band_gap_eV": 2.26, "interface_energy_J_per_m2": 0.94, "interface_energy_with_no_reservoir_J_per_m2": 1.49, "values_are": "means over the cells", "cells_without_a_result": 0, "barrier_standard_error_eV": 0.08, "barrier_standard_error_is": "from the 0.14 eV by which such a contact's cells usually scatter", "chemical_potentials_against_the_elements_eV": {"Al": -0.75, "P": -0.75, "Au": -0.47, "In": -0.23}, "cells": [{"contact_face": "(110)", "contact_strains_percent": [2.0, -3.9], "area_angstrom2": 89.8, "formula": "Al54Au13In36P60", "electron_barrier_eV": 0.92, "hole_barrier_eV": 1.34, "interface_energy_J_per_m2": 0.89, "k_mesh": [4, 2, 1], "largest_force_eV_per_angstrom": 0.066, "relaxation_settled": true, "thickest_mixed_layer_angstrom": 0.0, "contact_atoms": 49, "contact_atoms_over_3.6_angstrom_from_the_semiconductors": 36, "structure_from_the_learned_potential": {"lattice_angstrom": [[7.738, 0.0, 0.0], [0.0, 11.608, 0.0], [-1.738, 5.353, 39.589]], "species": ["In", "In", "In", "Au", "In", "Au", "In", "Au", "Au", "In", "In", "In", "In", "In", "In", "In", "P", "P", "P", "P", "P", "P", "Al", "Al", "Al", "Al", "Al", "Al", "P", "P", "P", "P", "P", "P", "Al", "Al", "Al", "Al", "Al", "Al", "P", "P", "P", "P", "P", "P", "Al", "Al", "Al", "Al", "Al", "Al", "P", "P", "P", "P", "P", "P", "Al", "Al", "Al", "Al", "Al", "Al", "P", "P", "P", "P", "P", "P", "Al", "Al", "Al", "Al", "Al", "Al", "P", "P", "P", "P", "P", "P", "Al", "Al", "Al", "Al", "Al", "Al", "P", "P", "P", "P", "P", "P", "Al", "Al", "Al", "Al", "Al", "Al", "P", "P", "P", "P", "P", "P", "Al", "Al", "Al", "Al", "Al", "Al", "P", "P", "P", "P", "P", "P", "Al", "Al", "Al", "Al", "Al", "Al", "P", "P", "P", "P", "P", "P", "In", "In", "In", "In", "In", "In", "Au", "In", "Au", "Au", "In", "In", "In", "In", "In", "In", "In", "In", "In", "In", "In", "Au", "Au", "Au", "In", "In", "In", "In", "In", "In", "Au", "Au", "Au"], "cartesian_positions_angstrom": [[4.31, 10.78, -17.031], [1.836, 3.223, -17.246], [7.382, 7.2, -17.15], [2.128, 5.947, -17.159], [4.704, 4.857, -16.957], [2.074, 9.021, -17.34], [7.224, 1.202, -16.909], [4.31, 1.983, -16.79], [7.113, 10.014, -16.886], [3.793, 7.692, -15.635], [2.126, 1.938, -14.714], [5.844, 9.612, -14.53], [6.151, 5.822, -14.603], [1.348, 9.751, -14.769], [5.726, 1.953, -14.508], [1.362, 5.758, -14.531], [5.747, 11.587, -12.966], [1.969, 3.836, -13.007], [5.854, 3.898, -12.95], [5.856, 7.698, -12.884], [1.918, 7.809, -13.094], [1.888, -0.004, -13.106], [3.885, 3.901, -11.638], [3.839, 7.748, -11.662], [7.726, 0.023, -11.66], [0.055, 3.83, -11.61], [3.799, 11.586, -11.658], [7.804, 7.748, -11.584], [3.844, 1.933, -10.303], [0.04, 5.786, -10.261], [3.861, 5.825, -10.275], [3.846, 9.673, -10.278], [7.76, 9.706, -10.268], [7.735, 1.915, -10.249], [5.816, 5.812, -8.913], [1.937, 1.931, -8.885], [1.95, 5.802, -8.87], [1.937, 9.679, -8.874], [5.779, 1.926, -8.905], [5.802, 9.681, -8.912], [5.81, 7.745, -7.54], [1.936, 3.864, -7.518], [5.798, 3.871, -7.545], [1.936, 7.741, -7.515], [1.94, 11.61, -7.514], [5.798, -0.002, -7.53], [3.873, -0.0, -6.148], [3.873, 3.868, -6.154], [3.877, 7.74, -6.156], [-0.004, 0.001, -6.154], [-0.007, 3.868, -6.158], [-0.001, 7.74, -6.153], [3.869, 1.935, -4.788], [3.869, 5.804, -4.788], [3.869, 9.673, -4.788], [0.0, 1.935, -4.788], [0.0, 5.804, -4.788], [0.0, 9.673, -4.788], [5.804, 9.673, -3.42], [5.804, 1.935, -3.42], [5.804, 5.804, -3.42], [1.935, 9.673, -3.42], [1.935, 1.935, -3.42], [1.935, 5.804, -3.42], [5.804, 11.608, -2.052], [5.804, 3.869, -2.052], [5.804, 7.738, -2.052], [1.935, 11.608, -2.052], [1.935, 3.869, -2.052], [1.935, 7.738, -2.052], [0.0, 7.738, -0.684], [0.0, 0.0, -0.684], [0.0, 3.869, -0.684], [3.869, 7.738, -0.684], [3.869, 0.0, -0.684], [3.869, 3.869, -0.684], [0.0, 9.673, 0.684], [0.0, 1.935, 0.684], [0.0, 5.804, 0.684], [3.869, 9.673, 0.684], [3.869, 1.935, 0.684], [3.869, 5.804, 0.684], [1.935, 5.804, 2.052], [1.935, 9.673, 2.052], [1.935, 1.935, 2.052], [5.804, 5.804, 2.052], [5.804, 9.673, 2.052], [5.804, 1.935, 2.052], [1.935, 7.738, 3.42], [1.935, 11.608, 3.42], [1.935, 3.869, 3.42], [5.804, 7.738, 3.42], [5.804, 11.608, 3.42], [5.804, 3.869, 3.42], [3.869, 3.869, 4.788], [3.869, 7.738, 4.788], [3.869, 0.0, 4.788], [7.738, 3.869, 4.788], [7.738, 7.738, 4.788], [7.738, 0.0, 4.788], [3.871, 5.802, 6.155], [3.872, 9.678, 6.161], [3.864, 1.928, 6.16], [7.734, 5.806, 6.159], [7.736, 9.677, 6.165], [7.741, 1.93, 6.163], [1.935, 5.79, 7.514], [5.801, 5.815, 7.53], [5.801, 9.671, 7.536], [5.8, 1.914, 7.522], [1.937, 9.697, 7.525], [1.936, 1.931, 7.538], [5.822, 7.746, 8.928], [1.975, 7.74, 8.856], [1.913, 3.868, 8.907], [5.781, 3.858, 8.869], [1.924, 0.008, 8.942], [5.795, 11.597, 8.929], [0.076, 7.734, 10.229], [3.861, 7.77, 10.271], [3.867, 3.868, 10.247], [-0.049, 3.835, 10.248], [3.868, 0.026, 10.314], [-0.02, -0.012, 10.315], [7.777, 5.79, 11.55], [3.929, 5.814, 11.612], [0.149, 9.633, 11.631], [3.862, 9.685, 11.67], [3.762, 1.98, 11.646], [-0.159, 1.928, 11.673], [1.976, 5.458, 13.115], [5.892, 9.259, 13.12], [1.997, 9.675, 13.461], [5.648, 2.183, 13.34], [5.88, 5.963, 13.2], [1.783, 2.07, 13.256], [1.985, 11.94, 15.326], [4.701, -0.189, 15.171], [1.604, 3.903, 15.312], [6.417, 7.622, 15.357], [7.421, 10.46, 15.441], [6.601, 4.346, 15.42], [1.333, 6.898, 15.525], [3.825, 8.521, 15.592], [3.948, 2.585, 15.854], [2.798, 4.871, 17.7], [5.539, 0.818, 17.975], [7.767, 8.543, 17.86], [5.379, 6.516, 17.778], [8.212, 2.61, 17.534], [3.051, 10.531, 17.837], [5.528, 3.696, 17.928], [8.187, 11.457, 17.904], [2.687, 7.67, 17.985], [6.715, 4.583, 20.326], [1.554, 0.943, 20.236], [3.976, 8.498, 20.344], [1.485, 6.566, 20.264], [4.188, 2.743, 20.221], [6.743, 10.417, 20.127], [1.618, 3.763, 19.896], [4.132, 11.425, 20.309], [6.522, 7.441, 20.169]]}, "structure_relaxed_in_r2scan": {"lattice_angstrom": [[7.738, 0.0, 0.0], [0.0, 11.608, 0.0], [-1.872, 5.345, 39.655]], "species": ["In", "In", "In", "Au", "In", "Au", "In", "Au", "Au", "In", "In", "In", "In", "In", "In", "In", "P", "P", "P", "P", "P", "P", "Al", "Al", "Al", "Al", "Al", "Al", "P", "P", "P", "P", "P", "P", "Al", "Al", "Al", "Al", "Al", "Al", "P", "P", "P", "P", "P", "P", "Al", "Al", "Al", "Al", "Al", "Al", "P", "P", "P", "P", "P", "P", "Al", "Al", "Al", "Al", "Al", "Al", "P", "P", "P", "P", "P", "P", "Al", "Al", "Al", "Al", "Al", "Al", "P", "P", "P", "P", "P", "P", "Al", "Al", "Al", "Al", "Al", "Al", "P", "P", "P", "P", "P", "P", "Al", "Al", "Al", "Al", "Al", "Al", "P", "P", "P", "P", "P", "P", "Al", "Al", "Al", "Al", "Al", "Al", "P", "P", "P", "P", "P", "P", "Al", "Al", "Al", "Al", "Al", "Al", "P", "P", "P", "P", "P", "P", "In", "In", "In", "In", "In", "In", "Au", "In", "Au", "Au", "In", "In", "In", "In", "In", "In", "In", "In", "In", "In", "In", "Au", "Au", "Au", "In", "In", "In", "In", "In", "In", "Au", "Au", "Au"], "cartesian_positions_angstrom": [[4.34, 10.83, -17.012], [1.865, 3.236, -17.243], [7.403, 7.169, -17.166], [2.162, 5.943, -17.201], [4.778, 4.864, -17.047], [2.136, 9.052, -17.344], [7.343, 1.185, -16.843], [4.366, 2.026, -16.875], [7.146, 9.983, -16.929], [3.743, 7.635, -15.57], [2.179, 1.9, -14.714], [5.849, 9.65, -14.556], [6.115, 5.796, -14.589], [1.373, 9.738, -14.779], [5.659, 1.955, -14.522], [1.315, 5.749, -14.557], [5.761, 11.598, -12.959], [1.946, 3.827, -13.035], [5.832, 3.889, -12.942], [5.809, 7.713, -12.919], [1.889, 7.795, -13.089], [1.898, -0.024, -13.094], [3.858, 3.901, -11.654], [3.815, 7.746, -11.664], [7.733, 0.024, -11.668], [0.044, 3.824, -11.63], [3.808, 11.581, -11.664], [7.769, 7.749, -11.604], [3.837, 1.933, -10.304], [0.025, 5.787, -10.274], [3.852, 5.821, -10.274], [3.84, 9.668, -10.274], [7.748, 9.701, -10.272], [7.736, 1.915, -10.249], [5.809, 5.808, -8.921], [1.935, 1.932, -8.891], [1.936, 5.802, -8.883], [1.927, 9.679, -8.883], [5.775, 1.927, -8.917], [5.796, 9.678, -8.918], [5.806, 7.741, -7.544], [1.934, 3.865, -7.521], [5.796, 3.869, -7.548], [1.933, 7.74, -7.521], [1.936, 11.61, -7.517], [5.794, -0.001, -7.536], [3.87, -0.001, -6.154], [3.872, 3.869, -6.159], [3.874, 7.739, -6.161], [-0.007, 0.001, -6.161], [-0.009, 3.868, -6.164], [-0.004, 7.739, -6.159], [3.869, 1.935, -4.788], [3.869, 5.804, -4.788], [3.869, 9.673, -4.788], [0.0, 1.935, -4.788], [0.0, 5.804, -4.788], [0.0, 9.673, -4.788], [5.804, 9.673, -3.42], [5.804, 1.935, -3.42], [5.804, 5.804, -3.42], [1.935, 9.673, -3.42], [1.935, 1.935, -3.42], [1.935, 5.804, -3.42], [5.804, 11.608, -2.052], [5.804, 3.869, -2.052], [5.804, 7.738, -2.052], [1.935, 11.608, -2.052], [1.935, 3.869, -2.052], [1.935, 7.738, -2.052], [0.0, 7.738, -0.684], [0.0, 0.0, -0.684], [0.0, 3.869, -0.684], [3.869, 7.738, -0.684], [3.869, 0.0, -0.684], [3.869, 3.869, -0.684], [0.0, 9.673, 0.684], [0.0, 1.935, 0.684], [0.0, 5.804, 0.684], [3.869, 9.673, 0.684], [3.869, 1.935, 0.684], [3.869, 5.804, 0.684], [1.935, 5.804, 2.052], [1.935, 9.673, 2.052], [1.935, 1.935, 2.052], [5.804, 5.804, 2.052], [5.804, 9.673, 2.052], [5.804, 1.935, 2.052], [1.935, 7.738, 3.42], [1.935, 11.608, 3.42], [1.935, 3.869, 3.42], [5.804, 7.738, 3.42], [5.804, 11.608, 3.42], [5.804, 3.869, 3.42], [3.869, 3.869, 4.788], [3.869, 7.738, 4.788], [3.869, 0.0, 4.788], [7.738, 3.869, 4.788], [7.738, 7.738, 4.788], [7.738, 0.0, 4.788], [3.876, 5.804, 6.156], [3.876, 9.678, 6.159], [3.868, 1.929, 6.157], [7.737, 5.806, 6.156], [7.74, 9.676, 6.162], [7.747, 1.93, 6.16], [1.938, 5.792, 7.516], [5.808, 5.816, 7.535], [5.807, 9.673, 7.538], [5.807, 1.918, 7.519], [1.942, 9.699, 7.528], [1.942, 1.927, 7.54], [5.829, 7.748, 8.923], [1.977, 7.743, 8.855], [1.927, 3.866, 8.898], [5.793, 3.858, 8.865], [1.938, 0.007, 8.938], [5.808, 11.603, 8.915], [0.078, 7.748, 10.243], [3.868, 7.766, 10.272], [3.878, 3.863, 10.25], [-0.031, 3.836, 10.248], [3.888, 0.03, 10.311], [-0.011, -0.007, 10.313], [7.783, 5.79, 11.54], [3.938, 5.81, 11.603], [0.156, 9.652, 11.65], [3.888, 9.684, 11.664], [3.791, 1.977, 11.644], [-0.116, 1.934, 11.664], [1.984, 5.446, 13.111], [5.901, 9.236, 13.133], [2.035, 9.716, 13.436], [5.697, 2.204, 13.313], [5.888, 5.973, 13.196], [1.82, 2.051, 13.279], [2.033, 11.878, 15.322], [4.767, -0.117, 15.126], [1.596, 3.925, 15.341], [6.43, 7.601, 15.399], [7.457, 10.413, 15.473], [6.598, 4.34, 15.423], [1.352, 6.885, 15.528], [3.833, 8.518, 15.596], [3.97, 2.664, 15.822], [2.768, 4.856, 17.78], [5.488, 0.836, 17.99], [7.76, 8.515, 17.886], [5.354, 6.516, 17.789], [8.191, 2.653, 17.585], [2.997, 10.5, 17.816], [5.504, 3.698, 17.954], [8.143, 11.487, 17.917], [2.678, 7.644, 17.981], [6.651, 4.625, 20.352], [1.518, 0.932, 20.319], [3.939, 8.489, 20.332], [1.448, 6.572, 20.266], [4.153, 2.76, 20.247], [6.706, 10.384, 20.118], [1.567, 3.744, 19.996], [4.113, 11.413, 20.265], [6.478, 7.457, 20.19]]}}, {"contact_face": "(111)", "contact_strains_percent": [-0.1, -3.9], "area_angstrom2": 89.8, "formula": "Al55Au16In41P60", "electron_barrier_eV": 0.88, "hole_barrier_eV": 1.38, "interface_energy_J_per_m2": 0.93, "rough_electron_barriers_at_the_semiconductors_upper_and_lower_faces_from_the_field_in_its_middle_eV": [0.95, 0.82], "k_mesh": [4, 2, 1], "largest_force_eV_per_angstrom": 0.068, "relaxation_settled": true, "thickest_mixed_layer_angstrom": 0.0, "contact_atoms": 57, "contact_atoms_over_3.6_angstrom_from_the_semiconductors": 44, "structure_from_the_learned_potential": {"lattice_angstrom": [[-7.738, 0.0, 0.0], [-3.869, -11.608, 0.0], [2.944, 0.885, 41.923]], "species": ["Au", "Au", "Au", "Au", "Au", "In", "In", "In", "In", "In", "Au", "In", "In", "In", "In", "In", "Al", "P", "P", "P", "P", "P", "P", "Al", "Al", "Al", "Al", "Al", "Al", "P", "P", "P", "P", "P", "P", "Al", "Al", "Al", "Al", "Al", "Al", "P", "P", "P", "P", "P", "P", "Al", "Al", "Al", "Al", "Al", "Al", "P", "P", "P", "P", "P", "P", "Al", "Al", "Al", "Al", "Al", "Al", "P", "P", "P", "P", "P", "P", "Al", "Al", "Al", "Al", "Al", "Al", "P", "P", "P", "P", "P", "P", "Al", "Al", "Al", "Al", "Al", "Al", "P", "P", "P", "P", "P", "P", "Al", "Al", "Al", "Al", "Al", "Al", "P", "P", "P", "P", "P", "P", "Al", "Al", "Al", "Al", "Al", "Al", "P", "P", "P", "P", "P", "P", "Al", "Al", "Al", "Al", "Al", "Al", "P", "P", "P", "P", "P", "P", "In", "In", "In", "In", "In", "In", "In", "In", "In", "In", "In", "Au", "Au", "Au", "Au", "Au", "In", "In", "In", "In", "In", "In", "In", "In", "In", "In", "Au", "Au", "Au", "Au", "Au", "In", "In", "In", "In", "In", "In", "In", "In", "In", "In"], "cartesian_positions_angstrom": [[-5.462, -4.117, -18.021], [-9.351, -11.298, -17.981], [-5.483, -8.814, -17.699], [-1.723, -1.899, -17.827], [-9.352, -6.594, -17.662], [-3.927, -10.779, -16.431], [-7.764, -4.612, -16.46], [-4.271, -6.429, -16.807], [-8.12, -8.98, -16.828], [-4.278, -1.912, -16.661], [-7.194, -1.894, -16.218], [-9.91, -5.898, -14.727], [-6.11, -9.593, -14.703], [-9.684, -9.758, -14.543], [-5.876, -5.732, -14.533], [-1.923, -1.927, -14.782], [-5.784, -1.93, -14.225], [-1.944, -3.882, -13.109], [-5.811, -11.598, -13.092], [-5.838, -7.735, -12.992], [-9.702, -7.747, -13.0], [-5.749, -3.815, -12.899], [-9.612, -11.66, -12.892], [-3.891, -7.744, -11.642], [-7.764, -7.731, -11.636], [-7.773, -3.87, -11.664], [-3.899, -11.601, -11.66], [-3.788, -3.857, -11.612], [-7.655, -11.624, -11.599], [-3.882, -9.678, -10.277], [-7.753, -5.792, -10.278], [-7.766, -1.933, -10.29], [-3.832, -1.939, -10.234], [-3.864, -5.807, -10.273], [-7.731, -9.669, -10.268], [-5.811, -1.935, -8.915], [-5.808, -5.791, -8.907], [-9.676, -9.683, -8.904], [-5.805, -9.661, -8.886], [-9.676, -5.813, -8.888], [-1.918, -1.935, -8.859], [-5.808, -3.862, -7.535], [-5.809, -0.007, -7.536], [-1.932, -3.88, -7.517], [-5.8, -11.597, -7.518], [-5.802, -7.724, -7.531], [-9.671, -7.75, -7.53], [-7.736, -7.738, -6.157], [-7.736, -3.871, -6.152], [-3.868, -7.738, -6.157], [-3.872, -3.869, -6.156], [-3.872, -0.0, -6.157], [0.002, 0.002, -6.152], [-7.738, -5.804, -4.788], [-7.738, -1.935, -4.788], [-3.869, -5.804, -4.788], [-3.869, -1.935, -4.788], [-7.738, -9.673, -4.788], [-3.869, -9.673, -4.788], [-5.804, -9.673, -3.42], [-5.804, -5.804, -3.42], [-9.673, -9.673, -3.42], [-1.935, -5.804, -3.42], [-1.935, -1.935, -3.42], [-5.804, -1.935, -3.42], [-5.804, -7.738, -2.052], [-5.804, -3.869, -2.052], [-9.673, -7.738, -2.052], [-1.935, -3.869, -2.052], [-1.935, 0.0, -2.052], [-5.804, 0.0, -2.052], [-3.869, -11.608, -0.684], [-3.869, -7.738, -0.684], [-7.738, -11.608, -0.684], [-7.738, -7.738, -0.684], [-7.738, -3.869, -0.684], [-3.869, -3.869, -0.684], [-3.869, -9.673, 0.684], [-3.869, -5.804, 0.684], [-7.738, -9.673, 0.684], [-7.738, -5.804, 0.684], [-7.738, -1.935, 0.684], [-3.869, -1.935, 0.684], [-5.804, -1.935, 2.052], [-9.673, -9.673, 2.052], [-1.935, -1.935, 2.052], [-5.804, -9.673, 2.052], [-5.804, -5.804, 2.052], [-1.935, -5.804, 2.052], [-9.673, -11.608, 3.42], [-9.673, -7.738, 3.42], [-5.804, -11.608, 3.42], [-5.804, -7.738, 3.42], [-5.804, -3.869, 3.42], [-1.935, -3.869, 3.42], [-3.869, -3.869, 4.788], [-7.738, -11.608, 4.788], [-7.738, -3.869, 4.788], [-3.869, -11.608, 4.788], [-3.869, -7.738, 4.788], [-7.738, -7.738, 4.788], [-3.877, -1.927, 6.157], [-7.725, -9.682, 6.16], [-7.729, -1.928, 6.155], [-3.884, -9.682, 6.16], [-3.888, -5.803, 6.152], [-7.72, -5.803, 6.159], [-1.938, -5.798, 7.486], [-1.932, -1.895, 7.508], [-9.674, -9.712, 7.503], [-5.804, -1.936, 7.544], [-5.804, -9.681, 7.565], [-5.798, -5.808, 7.565], [-9.695, -7.756, 8.806], [-1.937, -3.843, 8.821], [-9.661, -11.613, 8.934], [-1.919, -0.012, 8.964], [-5.794, -3.857, 8.934], [-5.814, -7.751, 8.949], [-7.793, -3.843, 10.228], [-7.832, -7.758, 10.228], [-3.802, -3.811, 10.251], [-3.808, -7.78, 10.25], [-7.736, -11.611, 10.334], [-7.705, -0.022, 10.343], [-7.912, -5.797, 11.529], [-3.789, -5.792, 11.519], [-7.63, -1.99, 11.681], [-7.756, -9.644, 11.642], [-3.824, -9.678, 11.693], [-3.82, -1.93, 11.724], [-5.846, -5.894, 12.923], [-5.79, -8.828, 13.08], [-5.691, -2.862, 13.233], [-1.81, -1.832, 13.287], [-9.618, -9.801, 13.348], [-1.983, -5.738, 13.319], [-6.434, -0.8, 15.133], [-2.557, -7.762, 15.366], [-6.336, -10.306, 15.374], [-2.553, -3.646, 15.362], [-6.35, -5.7, 15.649], [-5.142, -3.186, 16.201], [-1.312, -1.122, 16.019], [-5.014, -8.033, 16.585], [-9.019, -10.177, 16.166], [-8.905, -5.677, 16.646], [-7.702, -8.049, 17.399], [-3.866, -5.603, 17.428], [-7.729, -3.239, 17.294], [-3.891, -0.927, 17.156], [-3.87, -10.433, 17.305], [-1.291, -1.039, 19.071], [-9.064, -10.258, 19.12], [-5.166, -7.999, 19.384], [-9.021, -5.666, 19.422], [-5.188, -3.345, 19.134], [-7.75, -3.316, 20.238], [-3.946, -0.991, 19.99], [-3.891, -10.358, 20.224], [-7.801, -8.01, 20.303], [-3.938, -5.646, 20.289], [-6.507, -10.356, 21.144], [-2.663, -8.014, 21.302], [-6.52, -5.651, 21.326], [-2.648, -3.272, 21.108], [-6.524, -1.024, 21.229], [-7.614, -3.369, 23.182], [-3.913, -1.017, 22.86], [-3.762, -10.282, 23.179], [-7.696, -8.001, 23.152], [-3.828, -5.636, 23.133]]}, "structure_relaxed_in_r2scan": {"lattice_angstrom": [[-7.738, 0.0, 0.0], [-3.869, -11.608, 0.0], [3.002, 0.852, 41.906]], "species": ["Au", "Au", "Au", "Au", "Au", "In", "In", "In", "In", "In", "Au", "In", "In", "In", "In", "In", "Al", "P", "P", "P", "P", "P", "P", "Al", "Al", "Al", "Al", "Al", "Al", "P", "P", "P", "P", "P", "P", "Al", "Al", "Al", "Al", "Al", "Al", "P", "P", "P", "P", "P", "P", "Al", "Al", "Al", "Al", "Al", "Al", "P", "P", "P", "P", "P", "P", "Al", "Al", "Al", "Al", "Al", "Al", "P", "P", "P", "P", "P", "P", "Al", "Al", "Al", "Al", "Al", "Al", "P", "P", "P", "P", "P", "P", "Al", "Al", "Al", "Al", "Al", "Al", "P", "P", "P", "P", "P", "P", "Al", "Al", "Al", "Al", "Al", "Al", "P", "P", "P", "P", "P", "P", "Al", "Al", "Al", "Al", "Al", "Al", "P", "P", "P", "P", "P", "P", "Al", "Al", "Al", "Al", "Al", "Al", "P", "P", "P", "P", "P", "P", "In", "In", "In", "In", "In", "In", "In", "In", "In", "In", "In", "Au", "Au", "Au", "Au", "Au", "In", "In", "In", "In", "In", "In", "In", "In", "In", "In", "Au", "Au", "Au", "Au", "Au", "In", "In", "In", "In", "In", "In", "In", "In", "In", "In"], "cartesian_positions_angstrom": [[-5.508, -4.108, -18.084], [-9.391, -11.29, -18.007], [-5.516, -8.851, -17.727], [-1.771, -1.849, -17.78], [-9.363, -6.493, -17.643], [-3.87, -10.754, -16.382], [-7.651, -4.651, -16.364], [-4.33, -6.442, -16.87], [-8.171, -8.929, -16.875], [-4.321, -1.942, -16.658], [-7.209, -1.898, -16.207], [-9.925, -5.914, -14.759], [-6.134, -9.584, -14.733], [-9.557, -9.746, -14.512], [-5.751, -5.771, -14.485], [-1.896, -1.933, -14.799], [-5.819, -1.93, -14.221], [-1.921, -3.905, -13.151], [-5.795, -11.588, -13.132], [-5.816, -7.769, -12.978], [-9.69, -7.737, -13.001], [-5.726, -3.816, -12.911], [-9.6, -11.663, -12.9], [-3.871, -7.758, -11.642], [-7.748, -7.73, -11.645], [-7.761, -3.883, -11.698], [-3.897, -11.595, -11.687], [-3.757, -3.861, -11.642], [-7.631, -11.621, -11.628], [-3.862, -9.69, -10.275], [-7.735, -5.792, -10.285], [-7.751, -1.939, -10.318], [-3.804, -1.94, -10.26], [-3.842, -5.805, -10.284], [-7.714, -9.674, -10.274], [-5.791, -1.938, -8.948], [-5.787, -5.79, -8.922], [-9.656, -9.693, -8.913], [-5.79, -9.664, -8.896], [-9.659, -5.813, -8.901], [-1.897, -1.936, -8.88], [-5.796, -3.858, -7.547], [-5.796, -0.019, -7.544], [-1.921, -3.878, -7.524], [-5.79, -11.602, -7.524], [-5.792, -7.722, -7.537], [-9.661, -7.753, -7.538], [-7.728, -7.738, -6.162], [-7.724, -3.87, -6.16], [-3.859, -7.738, -6.162], [-3.864, -3.867, -6.163], [-3.863, -0.003, -6.162], [0.014, 0.0, -6.159], [-7.738, -5.804, -4.788], [-7.738, -1.935, -4.788], [-3.869, -5.804, -4.788], [-3.869, -1.935, -4.788], [-7.738, -9.673, -4.788], [-3.869, -9.673, -4.788], [-5.804, -9.673, -3.42], [-5.804, -5.804, -3.42], [-9.673, -9.673, -3.42], [-1.935, -5.804, -3.42], [-1.935, -1.935, -3.42], [-5.804, -1.935, -3.42], [-5.804, -7.738, -2.052], [-5.804, -3.869, -2.052], [-9.673, -7.738, -2.052], [-1.935, -3.869, -2.052], [-1.935, 0.0, -2.052], [-5.804, 0.0, -2.052], [-3.869, -11.608, -0.684], [-3.869, -7.738, -0.684], [-7.738, -11.608, -0.684], [-7.738, -7.738, -0.684], [-7.738, -3.869, -0.684], [-3.869, -3.869, -0.684], [-3.869, -9.673, 0.684], [-3.869, -5.804, 0.684], [-7.738, -9.673, 0.684], [-7.738, -5.804, 0.684], [-7.738, -1.935, 0.684], [-3.869, -1.935, 0.684], [-5.804, -1.935, 2.052], [-9.673, -9.673, 2.052], [-1.935, -1.935, 2.052], [-5.804, -9.673, 2.052], [-5.804, -5.804, 2.052], [-1.935, -5.804, 2.052], [-9.673, -11.608, 3.42], [-9.673, -7.738, 3.42], [-5.804, -11.608, 3.42], [-5.804, -7.738, 3.42], [-5.804, -3.869, 3.42], [-1.935, -3.869, 3.42], [-3.869, -3.869, 4.788], [-7.738, -11.608, 4.788], [-7.738, -3.869, 4.788], [-3.869, -11.608, 4.788], [-3.869, -7.738, 4.788], [-7.738, -7.738, 4.788], [-3.88, -1.927, 6.161], [-7.73, -9.68, 6.167], [-7.732, -1.928, 6.161], [-3.886, -9.68, 6.164], [-3.891, -5.803, 6.158], [-7.722, -5.803, 6.164], [-1.942, -5.794, 7.497], [-1.937, -1.893, 7.519], [-9.679, -9.704, 7.517], [-5.806, -1.928, 7.557], [-5.806, -9.678, 7.575], [-5.802, -5.804, 7.577], [-9.696, -7.747, 8.827], [-1.94, -3.842, 8.835], [-9.672, -11.604, 8.944], [-1.929, -0.009, 8.966], [-5.803, -3.852, 8.946], [-5.822, -7.746, 8.96], [-7.801, -3.831, 10.254], [-7.836, -7.758, 10.259], [-3.808, -3.802, 10.268], [-3.816, -7.774, 10.271], [-7.747, -11.606, 10.343], [-7.719, -0.016, 10.35], [-7.928, -5.786, 11.542], [-3.78, -5.781, 11.54], [-7.625, -1.976, 11.702], [-7.761, -9.646, 11.667], [-3.837, -9.674, 11.7], [-3.824, -1.924, 11.729], [-5.851, -5.884, 12.918], [-5.792, -8.853, 13.103], [-5.691, -2.812, 13.254], [-1.814, -1.725, 13.301], [-9.641, -9.816, 13.356], [-1.978, -5.69, 13.345], [-6.441, -0.814, 15.174], [-2.567, -7.787, 15.341], [-6.381, -10.327, 15.404], [-2.569, -3.565, 15.35], [-6.341, -5.677, 15.637], [-5.145, -3.196, 16.256], [-1.311, -1.092, 16.131], [-5.056, -8.053, 16.508], [-9.046, -10.194, 16.22], [-8.929, -5.657, 16.538], [-7.724, -8.025, 17.385], [-3.865, -5.651, 17.392], [-7.732, -3.274, 17.318], [-3.912, -0.94, 17.233], [-3.882, -10.421, 17.342], [-1.332, -1.064, 19.104], [-9.073, -10.274, 19.133], [-5.191, -8.037, 19.334], [-9.024, -5.679, 19.347], [-5.208, -3.35, 19.146], [-7.776, -3.35, 20.222], [-3.976, -1.005, 20.052], [-3.923, -10.372, 20.189], [-7.801, -7.994, 20.276], [-3.953, -5.696, 20.201], [-6.518, -10.361, 21.134], [-2.644, -8.034, 21.284], [-6.497, -5.648, 21.335], [-2.66, -3.323, 21.071], [-6.536, -1.041, 21.249], [-7.601, -3.356, 23.133], [-3.928, -1.035, 22.87], [-3.772, -10.294, 23.087], [-7.675, -7.946, 23.118], [-3.815, -5.664, 23.054]]}}, {"contact_face": "(100)", "contact_strains_percent": [-6.9, -6.9], "area_angstrom2": 74.9, "formula": "Al40Au16In37P45", "electron_barrier_eV": 1.04, "hole_barrier_eV": 1.22, "interface_energy_J_per_m2": 1.01, "rough_electron_barriers_at_the_semiconductors_upper_and_lower_faces_from_the_field_in_its_middle_eV": [1.2, 0.89], "k_mesh": [4, 4, 1], "largest_force_eV_per_angstrom": 0.049, "relaxation_settled": true, "thickest_mixed_layer_angstrom": 0.0, "contact_atoms": 53, "contact_atoms_over_3.6_angstrom_from_the_semiconductors": 42, "structure_from_the_learned_potential": {"lattice_angstrom": [[3.869, 7.738, 0.0], [-7.738, 3.869, 0.0], [-0.976, -1.936, 40.529]], "species": ["Au", "Au", "Au", "Au", "In", "In", "In", "In", "In", "In", "P", "P", "P", "P", "P", "Al", "Al", "Al", "Al", "Al", "P", "P", "P", "P", "P", "Al", "Al", "Al", "Al", "Al", "P", "P", "P", "P", "P", "Al", "Al", "Al", "Al", "Al", "P", "P", "P", "P", "P", "Al", "Al", "Al", "Al", "Al", "P", "P", "P", "P", "P", "Al", "Al", "Al", "Al", "Al", "P", "P", "P", "P", "P", "Al", "Al", "Al", "Al", "Al", "P", "P", "P", "P", "P", "Al", "Al", "Al", "Al", "Al", "P", "P", "P", "P", "P", "Al", "Al", "Al", "Al", "Al", "P", "P", "P", "P", "P", "In", "In", "In", "In", "In", "In", "In", "Au", "Au", "Au", "Au", "In", "In", "In", "In", "In", "In", "In", "In", "Au", "Au", "Au", "Au", "In", "In", "In", "In", "In", "In", "In", "In", "Au", "Au", "Au", "Au", "In", "In", "In", "In", "In", "In", "In", "In"], "cartesian_positions_angstrom": [[-2.782, 2.81, -14.043], [-4.962, 8.789, -14.042], [-1.341, 7.058, -13.855], [-6.412, 4.54, -13.856], [-0.422, 2.438, -12.656], [0.409, 5.29, -12.658], [0.556, 8.341, -12.344], [3.293, 7.127, -12.347], [-4.356, 3.895, -12.053], [-3.389, 7.718, -12.048], [-3.87, 5.805, -10.394], [-3.823, 9.635, -10.282], [-3.919, 1.977, -10.285], [-0.022, 2.74, -10.087], [0.024, 4.998, -10.087], [-5.748, 5.93, -8.929], [-1.99, 5.68, -8.932], [2.007, 5.673, -8.889], [-2.009, 2.066, -8.892], [-1.936, 9.675, -8.91], [1.935, 7.74, -7.657], [-5.829, 3.922, -7.599], [-1.909, 7.689, -7.6], [-2.007, 3.882, -7.415], [-5.73, 7.727, -7.411], [0.025, 7.733, -6.2], [-3.95, 3.881, -6.128], [-3.786, 7.727, -6.127], [-0.023, 0.007, -6.2], [-0.0, 3.87, -6.136], [0.0, 9.673, -4.788], [-3.869, 5.804, -4.788], [-3.869, 9.673, -4.788], [0.0, 1.935, -4.788], [0.0, 5.804, -4.788], [1.935, 5.804, -3.42], [-1.935, 1.935, -3.42], [-1.935, 5.804, -3.42], [-1.935, 9.673, -3.42], [-5.804, 5.804, -3.42], [1.935, 7.738, -2.052], [-1.935, 3.869, -2.052], [-1.935, 7.738, -2.052], [-5.804, 3.869, -2.052], [1.935, 3.869, -2.052], [-3.869, 7.738, -0.684], [0.0, 0.0, -0.684], [0.0, 3.869, -0.684], [0.0, 7.738, -0.684], [-3.869, 3.869, -0.684], [-3.869, 9.673, 0.684], [0.0, 1.935, 0.684], [0.0, 5.804, 0.684], [-3.869, 1.935, 0.684], [-3.869, 5.804, 0.684], [-1.935, 5.804, 2.052], [-1.935, 9.673, 2.052], [-5.804, 5.804, 2.052], [1.935, 5.804, 2.052], [-1.935, 1.935, 2.052], [-1.935, 7.738, 3.42], [-5.804, 3.869, 3.42], [1.935, 3.869, 3.42], [1.935, 7.738, 3.42], [-1.935, 3.869, 3.42], [0.0, 3.869, 4.788], [0.0, 7.738, 4.788], [-3.869, 3.869, 4.788], [-3.869, 7.738, 4.788], [0.0, 0.0, 4.788], [-0.02, 5.805, 6.155], [-3.861, 1.932, 6.15], [-3.87, 5.804, 6.164], [-3.877, 9.675, 6.151], [0.019, 1.933, 6.156], [-1.934, 9.673, 7.514], [-1.917, 1.925, 7.518], [1.917, 5.813, 7.517], [-1.944, 5.806, 7.554], [-5.795, 5.801, 7.555], [1.934, 7.738, 8.889], [-1.972, 7.761, 8.906], [-5.765, 3.845, 8.906], [-1.911, 3.843, 8.905], [1.909, 3.896, 8.904], [-3.85, 11.562, 10.247], [-0.018, 7.782, 10.249], [-3.919, 7.777, 10.291], [-3.818, 3.831, 10.295], [-0.0, 3.87, 10.31], [0.028, 1.878, 11.586], [-0.028, 5.86, 11.593], [-3.868, 5.807, 11.559], [-3.864, 9.687, 11.714], [-0.006, 9.656, 11.715], [1.852, 6.308, 13.223], [-1.85, 1.402, 13.209], [-5.781, 5.273, 13.146], [-1.959, 6.343, 13.153], [-1.936, 9.662, 13.435], [-2.357, 4.023, 14.637], [-5.432, 7.575, 14.677], [-5.079, 3.796, 15.355], [-2.695, 7.804, 15.37], [0.924, 5.774, 15.772], [-0.944, 1.98, 15.745], [-1.957, 9.679, 17.336], [1.922, 7.754, 17.467], [-3.885, 5.808, 17.17], [-0.014, 3.864, 17.572], [-4.744, 8.69, 17.53], [-1.024, 6.8, 17.437], [-6.744, 4.817, 17.409], [-3.037, 2.929, 17.48], [-2.04, 4.86, 19.235], [-5.736, 6.702, 19.244], [-0.046, 8.738, 19.27], [-3.84, 10.666, 19.277], [-1.007, 6.774, 21.008], [-4.834, 8.693, 21.032], [-2.918, 2.912, 21.11], [-6.77, 4.843, 21.102], [-3.886, 5.784, 21.119], [-0.022, 3.844, 21.005], [-1.945, 9.693, 21.102], [1.921, 7.764, 21.034], [-0.973, 1.932, 22.906], [-4.852, 3.862, 22.919], [0.94, 5.797, 22.789], [-2.908, 7.739, 22.86], [-0.055, 3.914, 24.602], [-4.018, 5.865, 24.636], [1.959, 7.685, 24.593], [-1.812, 9.605, 24.644], [-2.885, 2.996, 24.865], [-6.817, 4.734, 24.869], [-1.016, 6.714, 24.697], [-4.82, 8.757, 24.689]]}, "structure_relaxed_in_r2scan": {"lattice_angstrom": [[3.869, 7.738, 0.0], [-7.738, 3.869, 0.0], [-0.973, -1.942, 40.459]], "species": ["Au", "Au", "Au", "Au", "In", "In", "In", "In", "In", "In", "P", "P", "P", "P", "P", "Al", "Al", "Al", "Al", "Al", "P", "P", "P", "P", "P", "Al", "Al", "Al", "Al", "Al", "P", "P", "P", "P", "P", "Al", "Al", "Al", "Al", "Al", "P", "P", "P", "P", "P", "Al", "Al", "Al", "Al", "Al", "P", "P", "P", "P", "P", "Al", "Al", "Al", "Al", "Al", "P", "P", "P", "P", "P", "Al", "Al", "Al", "Al", "Al", "P", "P", "P", "P", "P", "Al", "Al", "Al", "Al", "Al", "P", "P", "P", "P", "P", "Al", "Al", "Al", "Al", "Al", "P", "P", "P", "P", "P", "In", "In", "In", "In", "In", "In", "In", "Au", "Au", "Au", "Au", "In", "In", "In", "In", "In", "In", "In", "In", "Au", "Au", "Au", "Au", "In", "In", "In", "In", "In", "In", "In", "In", "Au", "Au", "Au", "Au", "In", "In", "In", "In", "In", "In", "In", "In"], "cartesian_positions_angstrom": [[-2.811, 2.823, -14.052], [-4.921, 8.805, -14.042], [-1.341, 7.061, -13.842], [-6.412, 4.534, -13.846], [-0.418, 2.45, -12.674], [0.409, 5.281, -12.678], [0.574, 8.36, -12.364], [3.31, 7.104, -12.347], [-4.34, 3.898, -12.038], [-3.39, 7.722, -12.026], [-3.875, 5.807, -10.376], [-3.827, 9.645, -10.257], [-3.921, 1.962, -10.28], [-0.025, 2.745, -10.09], [0.023, 4.988, -10.091], [-5.755, 5.92, -8.922], [-1.987, 5.685, -8.927], [2.001, 5.679, -8.885], [-2.011, 2.057, -8.896], [-1.935, 9.672, -8.898], [1.932, 7.74, -7.648], [-5.83, 3.92, -7.59], [-1.908, 7.686, -7.591], [-2.005, 3.879, -7.421], [-5.738, 7.725, -7.415], [0.022, 7.734, -6.197], [-3.949, 3.881, -6.131], [-3.79, 7.727, -6.131], [-0.023, 0.005, -6.198], [-0.003, 3.868, -6.136], [0.0, 9.673, -4.788], [-3.869, 5.804, -4.788], [-3.869, 9.673, -4.788], [0.0, 1.935, -4.788], [0.0, 5.804, -4.788], [1.935, 5.804, -3.42], [-1.935, 1.935, -3.42], [-1.935, 5.804, -3.42], [-1.935, 9.673, -3.42], [-5.804, 5.804, -3.42], [1.935, 7.738, -2.052], [-1.935, 3.869, -2.052], [-1.935, 7.738, -2.052], [-5.804, 3.869, -2.052], [1.935, 3.869, -2.052], [-3.869, 7.738, -0.684], [0.0, 0.0, -0.684], [0.0, 3.869, -0.684], [0.0, 7.738, -0.684], [-3.869, 3.869, -0.684], [-3.869, 9.673, 0.684], [0.0, 1.935, 0.684], [0.0, 5.804, 0.684], [-3.869, 1.935, 0.684], [-3.869, 5.804, 0.684], [-1.935, 5.804, 2.052], [-1.935, 9.673, 2.052], [-5.804, 5.804, 2.052], [1.935, 5.804, 2.052], [-1.935, 1.935, 2.052], [-1.935, 7.738, 3.42], [-5.804, 3.869, 3.42], [1.935, 3.869, 3.42], [1.935, 7.738, 3.42], [-1.935, 3.869, 3.42], [0.0, 3.869, 4.788], [0.0, 7.738, 4.788], [-3.869, 3.869, 4.788], [-3.869, 7.738, 4.788], [0.0, 0.0, 4.788], [-0.017, 5.805, 6.159], [-3.862, 1.932, 6.152], [-3.87, 5.804, 6.164], [-3.876, 9.676, 6.153], [0.017, 1.933, 6.159], [-1.934, 9.673, 7.514], [-1.921, 1.923, 7.52], [1.92, 5.814, 7.52], [-1.944, 5.805, 7.551], [-5.795, 5.802, 7.552], [1.934, 7.738, 8.896], [-1.974, 7.759, 8.901], [-5.765, 3.848, 8.903], [-1.916, 3.843, 8.902], [1.915, 3.894, 8.904], [-3.844, 11.57, 10.246], [-0.027, 7.772, 10.245], [-3.914, 7.778, 10.295], [-3.824, 3.831, 10.296], [-0.001, 3.868, 10.298], [0.031, 1.885, 11.586], [-0.034, 5.85, 11.588], [-3.866, 5.805, 11.569], [-3.864, 9.696, 11.706], [-0.014, 9.648, 11.701], [1.852, 6.289, 13.212], [-1.861, 1.433, 13.2], [-5.785, 5.335, 13.165], [-1.95, 6.297, 13.169], [-1.937, 9.677, 13.426], [-2.424, 3.997, 14.735], [-5.317, 7.614, 14.761], [-5.164, 3.832, 15.377], [-2.579, 7.797, 15.374], [0.929, 5.812, 15.76], [-1.002, 1.913, 15.76], [-1.965, 9.681, 17.352], [1.91, 7.741, 17.516], [-3.875, 5.812, 17.208], [-0.009, 3.854, 17.524], [-4.744, 8.664, 17.558], [-1.007, 6.809, 17.46], [-6.78, 4.809, 17.446], [-3.026, 2.945, 17.548], [-1.968, 4.865, 19.244], [-5.761, 6.699, 19.242], [-0.065, 8.755, 19.271], [-3.867, 10.636, 19.277], [-0.989, 6.777, 21.007], [-4.862, 8.688, 21.038], [-2.884, 2.905, 21.1], [-6.774, 4.833, 21.077], [-3.864, 5.784, 21.093], [0.002, 3.848, 21.004], [-1.961, 9.689, 21.1], [1.91, 7.756, 21.028], [-0.966, 1.923, 22.888], [-4.844, 3.868, 22.874], [0.938, 5.802, 22.807], [-2.902, 7.733, 22.833], [-0.046, 3.886, 24.562], [-4.0, 5.858, 24.557], [1.968, 7.698, 24.564], [-1.822, 9.618, 24.555], [-2.897, 3.004, 24.828], [-6.799, 4.742, 24.841], [-1.025, 6.699, 24.661], [-4.804, 8.752, 24.648]]}}], "notes_on_the_results": {"notes": ["in cells 1, 2 and 3 the two interfaces together are rich in the semiconductor's anions, as the search could choose among a face's endings and add atoms; a real contact with fewer to draw on could have another barrier", "the search could add or remove atoms at the chemical potentials given, as if from a reservoir, and the interface energy includes what that gained; had the two crystals been their only source, with pure elements left over, the same cells would give 1.49 J/m², or less if those elements reacted in turn"]}, "run_times": ["structure search with the learned potential PET-MAD, 3 runs (138 to 172 atoms): 624 to 752 s each on 16 vCPUs (AMD EPYC).", "r²SCAN relaxation in our DFT code, 3 runs (138 to 172 atoms): 125 to 252 s each on 16 vCPUs (AMD EPYC, Intel Xeon).", "r²SCAN single point in our DFT code (163 atoms): 394 s on 16 vCPUs (AMD EPYC).", "r²SCAN single point in our DFT code, 2 runs (138 to 172 atoms): 109 to 181 s each on 16 vCPUs (AMD EPYC)."]}